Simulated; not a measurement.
{"formula": "TiP2H8Br6", "space_group": "P-3m1", "property": "band gap", "method": {"name": "HSE06, without phonons or spin–orbit coupling, but for the values that name the coupling", "program": "dft", "known_error": ""}, "values": {"band_gap_eV": 2.77, "gap_type": "indirect, but nearly direct", "valence_top_at": "Γ", "conduction_bottom_at": "L", "least_direct_gap_eV": 2.78, "least_direct_gap_at": "Γ", "band_gap_with_spin_orbit_eV": 2.7}, "structure": {"cell": {"a": 7.477, "c": 6.441}, "sites": [["Ti", "1a", 0, 0, 0], ["P", "2d", "1/3", "2/3", 0.2876], ["H", "2d", "1/3", "2/3", 0.0698], ["H", "6i", 0.2313, 0.7687, 0.3597], ["Br", "6i", 0.1596, 0.8404, 0.777]], "relaxed_in": "r²SCAN+rVV10", "starting_structure": "a calculated one, made by putting other elements into a structure from the Materials Project or the Crystallography Open Database and relaxing it with the learned potential PET-OMat"}, "ground_state": {"method": "r²SCAN+rVV10", "program": "dft", "energy_above_hull_meV_per_atom": 3, "band_gap_eV": 1.87, "magnetic_order": "none"}, "notes_on_the_results": {"notes": ["The gap with spin–orbit coupling is HSE06's, less the 0.07 eV that the coupling takes from the gap in r²SCAN on this structure."]}, "run_times": {"this_property": ["HSE06 single point with band energies (17 atoms, 36 k-points, bands at 4 k-points): 8 s on 16 vCPUs (AMD EPYC).", "r²SCAN single point, 2 runs (17 atoms): 4 s (36 k-points) and 6 s (150 k-points) on 4 vCPUs (AMD EPYC).", "r²SCAN single point with band energies (17 atoms, 36 k-points, bands at 40 k-points): 18 s on 16 vCPUs (Intel Xeon).", "r²SCAN single point with band energies (17 atoms, 36 k-points, bands at 30 k-points): 7 s on 4 vCPUs (AMD EPYC).", "r²SCAN+SOC single point with band energies (17 atoms, 36 k-points, with a search for the band edges over many further k-points): 4 s on 16 vCPUs (AMD EPYC).", "Together these used 9.1 vCPU-minutes.", "Of these, the runs added for a study of the band edges with spin–orbit coupling (methods run: r²SCAN, r²SCAN+SOC) used 7.0 vCPU-minutes.", "A calculation may also rest on runs that weren't added for it."]}}